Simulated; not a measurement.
{"formula": "Li3PdGa3O8", "space_group": "R-3m", "property": "relaxed structure and formation energy", "method": {"name": "r²SCAN", "program": "dft", "known_error": "On oxides and halides in our tests, it missed measured formation enthalpies by 0.07 eV per atom and volumes by 1% on average. Its competing phases and elements may have used any of our builds. Put on one zero, their energies agreed within 0.13 meV per atom in nine of ten, but about one magnetic run in fifty ended in another state."}, "notes": ["A learned potential took the relaxation's first steps, and DFT finished it. No distortion of lower symmetry was looked for, except any that an order of spins or orbitals brings, so the crystal may be unstable against one.", "The hull is built from a list of measured and predicted phases of these elements, in the same method. Most of those were relaxed by a learned potential and then loosely by DFT, which in a few left the potential's cell as it was.", "In our tests the cohesive energies of 22 transition metals missed by 0.4 eV per atom on average, and a compound carries its elements' errors in proportion.", "A label such as O1 counts that element's sites, in the structure's order.", "The formation energy is relative to bcc Li, fcc Pd (ferromagnetic in r²SCAN, unlike the real metal; the moments lower that metal by about 10 meV per Pd atom), α-Ga and O₂ molecules.", "Our list of phases has no other structure of this formula, so none was compared.", "In our tests on compounds of Rh, Ir, Pd, Pt or Au with oxygen or a halogen, the gap in r²SCAN was typically 30 to 50% narrower than HSE06's, which may itself be too wide."], "structure": {"cell": {"a": 5.877, "c": 14.457}, "sites": [["Li", "9d", 0.5, 0, 0.5], ["Pd", "3a", 0, 0, 0], ["Ga", "9e", 0.5, 0, 0], ["O", "6c", 0, 0, 0.2589], ["O", "18h", 0.1658, 0.8342, 0.0728]], "relaxed_in": "r²SCAN", "before_relaxation": {"source": "a guess, made by putting other elements into a known structure and scaling its cell", "space_group": "R-3m", "cell": {"a": 5.922, "c": 15.154}, "sites": [["Li", "9d", 0.5, 0, 0.5], ["Pd", "3a", 0, 0, 0], ["Ga", "9e", 0.5, 0, 0], ["O", "6c", 0, 0, 0.2625], ["O", "18h", 0.1549, 0.8451, 0.0666]]}}, "values": {"formation_energy_eV_per_atom": -1.845, "energy_above_hull_meV_per_atom": 45, "cohesive_energy_eV_per_atom": 4.52, "band_gap_eV": 2.36, "gap_is_direct": false, "least_direct_gap_eV": 2.79, "density_g_per_cm3": 5.35, "volume_Å3_per_atom": 9.61, "magnetic_order": "none", "dimensions_of_bonding": 3, "is_polar": false, "nearest_neighbours_Å": {"Pd–O": 1.99, "Ga–O": 2.0, "Li–O": 2.16}, "neighbours": {"Li": "6 O (2 at 2.16 and 4 at 2.17 Å) [LiO₆ octahedron, angles 85 to 95°]", "Pd": "6 O at 1.99 Å [PdO₆ octahedron, angles 85 to 95°]", "Ga": "6 O (4 at 2.00 and 2 at 2.01 Å) [GaO₆ octahedron, angles 85 to 95°]", "O1": "3 Ga at 2.01 Å and 3 Li at 2.16 Å", "O2": "1 Pd at 1.99 Å, 2 Ga at 2.00 Å and 2 Li at 2.17 Å"}, "shortest_distances_of_other_pairs_Å": {"Li–Li": 2.94, "Pd–Ga": 2.94, "Ga–Ga": 2.94, "Li–Pd": 2.95, "Li–Ga": 2.95}, "lowest_mixture_of_other_formulas": [{"formula": "LiGaO2", "space_group": "Pna2_1", "share_of_atoms": 0.533, "formation_energy_eV_per_atom": -2.217, "structure_is_from": "the Materials Project"}, {"formula": "LiPdGaO4", "space_group": "Imma", "share_of_atoms": 0.467, "formation_energy_eV_per_atom": -1.516, "structure_is_by_analogy": true}], "energy_above_that_mixture_meV_per_atom": 45}, "notes_on_the_results": {"notes": ["Through its 6 O, Li shares edges with 4 Li, 2 Pd and 4 Ga, and corners with 6 Ga. Through its 6 O, Pd shares edges with 6 Li and 6 Ga. Through its 6 O, Ga shares edges with 4 Li, 2 Pd and 4 Ga, and corners with 6 Li.", "No moments survive from a start with parallel spins.", "The band gap is indirect, from Γ to the zone-boundary point k = (0, 0.5, 1). The least direct gap lies at a point near k = (0.05, 0.43, 0.9). Here k is in the reciprocal axes of the conventional cell."]}, "run_times": {"relaxation_and_ground_state": ["The learned potential PET-MAD, first guess at the structure, which DFT may not use (15 atoms): 14 s on 4 vCPUs (AMD EPYC).", "r²SCAN single point, 2 runs (15 atoms): 7 s (4×4×4 k-mesh, spin-polarised) and 14 s (320 k-points) on 4 vCPUs.", "r²SCAN relaxation (15 atoms, 4×4×4 k-mesh, 6 steps): 12 s on 4 vCPUs (Intel Xeon).", "r²SCAN single point with band energies, 3 runs (15 atoms, 4×4×4 k-mesh): from 8 s (bands at 37 k-points) to 18 s (bands at 60 k-points) on 4 vCPUs, summing to 36 s.", "Together these used 5.5 vCPU-minutes."]}}